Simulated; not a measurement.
{"formula": "CePtSi2", "space_group": "Cmcm", "property": "magnetic moments under pressure", "method": {"name": "r²SCAN, from cells of slightly less and more volume with the shape and atoms relaxed, at 0 K", "program": "dft", "known_error": "In our tests of r²SCAN on three strongly magnetic metals, the net moment's fall with pressure was within 12% of the measured one in two of them, but three times too small in YFe₂, and in 29 crystals whose d ln m/d ln V was 1 or more, another meta-GGA found no magnetic order in half, and typically differed by a factor of two in the rest."}, "notes": ["The values leave out spin–orbit coupling.", "The remaining notes are on the crystal's structure and ground state.", "r²SCAN leaves the 4f electron of trivalent Ce at the Fermi level, which can make an insulator a metal. A partly filled 4f shell has several states in r²SCAN, and a calculation can end in one that is up to 0.1 eV per atom above the lowest.", "r²SCAN can give a metal moments that are too large, or that the real one lacks, and can choose the wrong order."], "caution": "Some of these results are doubtful; see the notes after them.", "structure": {"cell": {"a": 4.294, "b": 16.749, "c": 4.235}, "sites": [["Ce", "4c", 0, 0.1043, 0.25], ["Pt", "4c", 0, 0.3201, 0.25], ["Si", "4c", 0, 0.4643, 0.25], ["Si", "4c", 0, 0.7509, 0.25]], "relaxed_in": "r²SCAN", "starting_structure": "a measured one from the Crystallography Open Database"}, "values": {"log_moment_slope_with_log_volume": null, "hydrostatic_bulk_modulus_GPa": null}, "ground_state": {"method": "r²SCAN", "program": "dft", "energy_above_hull_meV_per_atom": 0, "magnetic_order": "antiferromagnetic"}, "notes_on_the_results": {"notes": ["Under pressure the cell's shape doesn't follow smoothly, so the numbers that follow may be far off, and don't count as results. With 2% less and more volume (steps of 0.02 in ln V), and the shape and atoms relaxed, in the same magnetic order, the pressure changes by +2.49 and −2.35 GPa, which is a bulk modulus of 121 GPa. Each 1% of volume changes a by 0.42%, b by 0.23% and c by 0.35%. The integral of the spin density's size, which is 0.25 μB per atom, changes by −2.97% when squeezed and by +0.44% when stretched, but some spins turn over, so no slope is given.", "Its elastic constants didn't settle whether the structure is mechanically stable, and these results are for it with its symmetry kept."]}, "run_times": {"this_property": ["r²SCAN relaxation in a fixed cell, with its SCF unconverged, 8 runs (16 atoms, 280 k-points, spin-polarised): 8.1 to 9.8 min each on 16 vCPUs (AMD EPYC), summing to 69 min.", "r²SCAN relaxation in a fixed cell, 8 runs (16 atoms, 280 k-points, spin-polarised): from 26 min (5 steps) to 49 min (6 steps) on 32 vCPUs (AMD EPYC), summing to 4.9 h.", "r²SCAN relaxation in a fixed cell, 3 runs (16 atoms, 280 k-points, spin-polarised): from 13 min (4 steps) to 23 min (6 steps) on 16 vCPUs (AMD EPYC), summing to 50 min.", "Together these used 187 vCPU-hours."]}}